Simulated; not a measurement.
{"formula": "BiOS", "space_group": "I4/mmm", "property": "effective masses", "method": {"name": "r²SCAN+rVV10 without spin–orbit coupling or phonons, as the bare bands' conductivity masses, averaged over each edge's carriers at 300 K", "program": "The DFT code and BoltzTraP2 26.3.1", "known_error": "Without spin–orbit coupling, masses in compounds of Tl, Pb, Bi, Po or At can be far off, and in our tests on two lead chalcogenides were about four times the measured ones or more."}, "notes": ["A carrier's mass is the harmonic mean over directions.", "The distance to the next band is the least at one k-point, among the states within 0.1 eV of the edge.", "Spin–orbit coupling on its heavy atoms can change the masses markedly.", "Coordinates of k are in the reciprocal axes of the conventional cell.", "The remaining notes are on the crystal's structure and ground state.", "Without spin–orbit coupling, the gap in r²SCAN+rVV10 of a compound of Pb, Bi or Po can be far wider than the real one, as it is in PbTe and Bi₂Te₃.", "With spin–orbit coupling a gap in r²SCAN+rVV10 is usually too narrow, so it needn't be nearer the real one than the gap without."], "caution": "Some of these results are doubtful; see the notes after them.", "values": {"electron_mass_mₑ": 0.34, "electron_masses_by_direction_mₑ": {"in the ab plane": 0.24, "along c": 1.6}, "electron_density_of_states_mass_mₑ": 0.56, "effective_density_of_conduction_states_at_300_K_per_cm3": 1e+19, "conduction_bottom_at": "Γ", "distance_to_the_next_conduction_band_eV": 1.44, "hole_mass_mₑ": 0.49, "hole_masses_by_direction_mₑ": {"in the ab plane": 0.38, "along c": 1.2}, "hole_density_of_states_mass_mₑ": 4.0, "effective_density_of_valence_states_at_300_K_per_cm3": 2e+20, "valence_top_at": "near k = (0.25, 0.23, 1)", "distance_to_the_next_valence_band_eV": 0.16}, "structure": {"cell": {"a": 3.915, "c": 14.578}, "sites": [["Bi", "4e", 0, 0, 0.1629], ["O", "4d", 0, 0.5, 0.25], ["S", "4e", 0, 0, 0.4291]], "relaxed_in": "r²SCAN+rVV10", "starting_structure": "a calculated one from the Alexandria database"}, "ground_state": {"method": "r²SCAN+rVV10", "program": "dft", "energy_above_hull_meV_per_atom": 81, "magnetic_order": "none"}, "notes_on_the_results": {"notes": ["The valence band comes within 0.02 eV of its top at a point near k = (0.31, 0.16, 1) too.", "HSE06 puts a band edge in another valley, so the masses may differ from these."]}, "run_times": {"this_property": ["r²SCAN+rVV10 single point with band energies, 2 runs (6 atoms, 243 k-points): 4 s (bands at 2 k-points) and 6 s (bands at 60 k-points) on 4 vCPUs (AMD EPYC).", "r²SCAN+rVV10 single point with band energies, 5 runs (6 atoms, 243 k-points): from 5 s (bands at 233 k-points) to 6 s (bands at 257 k-points) on 16 vCPUs (AMD EPYC), summing to 27 s.", "BoltzTraP2, band interpolation and Boltzmann transport (6 atoms, 3 bands, 761 irreducible k-points): 27 s on 4 vCPUs (AMD EPYC).", "Together these used 9.7 vCPU-minutes."]}}